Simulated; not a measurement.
{"formula": "Ba4Mn3O7(BO3)", "space_group": "Amm2", "property": "effective masses", "method": {"name": "r²SCAN+U without spin–orbit coupling or phonons, as the bare bands' conductivity masses, averaged over each edge's carriers at 300 K", "program": "The DFT code and BoltzTraP2 26.3.1"}, "notes": ["A carrier's mass is the harmonic mean over directions.", "The distance to the next band is the least at one k-point, among the states within 0.1 eV of the edge.", "The moments are held in their order, which a real crystal may have lost at 300 K. Another order, even of nearly the same energy, can halve or double a heavy mass.", "Values are capped at 50 mₑ. A heavier mass is only rough, and the interpolation's noise can make it far too light.", "These masses can depend strongly on the U, and with the same U two codes differed by a quarter in one of our tests. Real carriers in such a crystal may hop as small polarons, which are left out.", "The remaining notes are on the crystal's structure and ground state.", "In our tests on oxides, the gap in r²SCAN with a U missed measured ones by 0.5 eV on average, and was about as often too wide as too narrow.", "r²SCAN+U can choose the wrong magnetic order, or give one to a crystal that really has none."], "caution": "Some of these results are doubtful; see the notes after them.", "structure": {"cell": {"a": 3.853, "b": 16.743, "c": 7.832}, "sites": [["Ba", "4d", 0, 0.1256, -0.001], ["Ba", "4d", 0, 0.1287, 0.5], ["Mn", "2b", 0.5, 0, 0.7552], ["Mn", "4e", 0.5, 0.2412, 0.7494], ["B", "2b", 0.5, 0, 0.2031], ["O", "2a", 0, 0, 0.7255], ["O", "2b", 0.5, 0, 0.025], ["O", "4d", 0, 0.2474, 0.249], ["O", "4e", 0.5, 0.0729, 0.2837], ["O", "4e", 0.5, 0.1158, 0.7454], ["O", "4e", 0.5, 0.2476, 0.9998]], "relaxed_in": "r²SCAN+U (U = 1.7 eV on Mn)", "starting_structure": "a guess, made by putting other elements into another crystal's structure, and relaxing or resizing it with learned potentials"}, "values": {"electron_mass_mₑ": 0.69, "electron_masses_by_direction_mₑ": {"along c": 0.43, "along a": 0.51, "along b": "over 50"}, "electron_density_of_states_mass_mₑ": 1.5, "effective_density_of_conduction_states_at_300_K_per_cm3": 4.6e+19, "distance_to_the_next_conduction_band_of_its_spin_eV": 0.33, "hole_mass_mₑ": 4.9, "hole_masses_by_direction_mₑ": {"along b": 2.4, "along c": 7.8, "along a": 14}, "hole_density_of_states_mass_mₑ": 7.4, "effective_density_of_valence_states_at_300_K_per_cm3": 5.1e+20, "distance_to_the_next_valence_band_of_its_spin_eV": 0.06}, "ground_state": {"method": "r²SCAN+U", "program": "dft", "energy_above_hull_meV_per_atom": 9, "magnetic_order": "antiferromagnetic"}, "notes_on_the_results": {"notes": ["Electrons: 0.43 mₑ along c, 0.51 along a and 170 along b, with a harmonic mean of 0.69. Their density-of-states mass, with all bands and valleys, is 1.51 mₑ. At the edge's own wavevector, the next band of its spin lies 0.40 eV higher. Among the states within 0.1 eV of the edge, that vertical distance falls to about 0.33 eV.", "The gap of these bands, 1.16 eV, is well under HSE06's, 2.47, but HSE06 can overstate the gaps of such compounds, so either may be the nearer.", "The magnetic cell is twice as large as the crystal's primitive cell. That folds the bands, so the next band can be the same one, brought from another wavevector."], "on_the_method": {"known_error": "We have no test on magnets or on bands as narrow as its holes', whose masses depend strongly on the functional and the U, and whose real carriers often hop as small polarons."}}, "run_times": {"this_property": ["r²SCAN+U single point with band energies, 6 runs (36 atoms, 200 k-points, spin-polarised): from 84 s (bands at 1 k-point) to 7.2 min (bands at 320 k-points) on 16 vCPUs (AMD EPYC), summing to 25 min.", "BoltzTraP2, band interpolation and Boltzmann transport (36 atoms, 16 bands, 303 irreducible k-points): 5 s on 4 vCPUs (AMD EPYC).", "Together these used 6.8 vCPU-hours."]}}